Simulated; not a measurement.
{"formula": "TlNO3", "space_group": "Pnma", "property": "electric field gradients and quadrupole couplings", "method": {"name": "r²SCAN", "program": "dft", "known_error": "In our tests on 74 crystals, 83 quadrupole couplings of various elements lay typically 10% from the measured ones, and within 25% four times in five, though small ones can be far off."}, "notes": ["The gradients are for atoms at rest. Vzz is the tensor's principal value of largest size. A coupling is the size of eQVzz/h, for the isotope's tabulated quadrupole moment Q (Stone, IAEA, INDC(NDS)-0833, 2021). A site's number counts its element's sites in the structure's order.", "Spin–orbit coupling is left out, which can move the gradients at and beside Tl. In our tests it moved some heavy elements' by next to nothing, and Bi's in Bi₂Se₃ by over half.", "We haven't compared a gradient at Tl with measurement, so the known error doesn't cover it.", "The remaining notes are on the crystal's structure and ground state.", "The gap in r²SCAN is typically 20 to 30% too narrow, by our tests."], "caution": "Some of these results are doubtful; see the notes after them.", "structure": {"cell": {"a": 12.215, "b": 7.941, "c": 6.21}, "sites": [["Tl", "8d", 0.1261, 0.0047, 0.2094], ["N", "4c", 0.109, 0.25, 0.7367], ["N", "4c", 0.3608, 0.25, 0.1641], ["O", "4c", 0.0384, 0.25, 0.8866], ["O", "4c", 0.2917, 0.25, 0.011], ["O", "4c", 0.3265, 0.25, 0.3529], ["O", "4c", 0.4604, 0.25, 0.1201], ["O", "8d", 0.1428, 0.1128, 0.6655]], "relaxed_in": "r²SCAN", "starting_structure": "a measured one from the Crystallography Open Database"}, "values": {"sites": {"Tl": {"Vzz_1e21_V_per_m2": 2.38, "asymmetry": 0.74}, "N1": {"Vzz_1e21_V_per_m2": -0.58, "asymmetry": 0.36, "Vzz_axis": "at 90° to its shortest bond (to O)", "isotope": "14N", "quadrupole_coupling_size_MHz": 0.289, "highest_NQR_line_MHz": 0.243}, "N2": {"Vzz_1e21_V_per_m2": -0.58, "asymmetry": 0.63, "Vzz_axis": "along b", "isotope": "14N", "quadrupole_coupling_size_MHz": 0.288, "highest_NQR_line_MHz": 0.262}, "O1": {"Vzz_1e21_V_per_m2": 21.4, "asymmetry": 0.77, "isotope": "17O", "quadrupole_coupling_size_MHz": 13.2, "highest_NQR_line_MHz": 3.63}, "O2": {"Vzz_1e21_V_per_m2": 21.5, "asymmetry": 0.75, "isotope": "17O", "quadrupole_coupling_size_MHz": 13.3, "highest_NQR_line_MHz": 3.67}, "O3": {"Vzz_1e21_V_per_m2": 21.0, "asymmetry": 0.94, "isotope": "17O", "quadrupole_coupling_size_MHz": 13.0, "highest_NQR_line_MHz": 3.47}, "O4": {"Vzz_1e21_V_per_m2": 21.1, "asymmetry": 0.91, "isotope": "17O", "quadrupole_coupling_size_MHz": 13.1, "highest_NQR_line_MHz": 3.51}, "O5": {"Vzz_1e21_V_per_m2": 21.2, "asymmetry": 0.94, "isotope": "17O", "quadrupole_coupling_size_MHz": 13.1, "highest_NQR_line_MHz": 3.5}}}, "ground_state": {"method": "r²SCAN", "program": "dft", "energy_above_hull_meV_per_atom": 0, "magnetic_order": "none"}, "notes_on_the_results": {"notes": ["By Löwdin's projections, N1's p orbital along the axis of Vzz holds 1.15 electrons, and the two across it 0.98 each on average; N2's p orbital along the axis of Vzz holds 1.15 electrons, and the two across it 0.98 each on average. These counts move charge from anions to cations, so they compare only between sites with like neighbours, and to about 0.03 electron. In our tests an imbalance of under 0.2 electron followed the gradient poorly.", "Where the asymmetry is near 1, Vzz's sign and axis say little."]}, "run_times": {"this_property": ["r²SCAN single point with electric field gradients (40 atoms, 72 k-points): 17 s on 16 vCPUs (AMD EPYC).", "r²SCAN single point (40 atoms, 72 k-points): 23 s on 16 vCPUs (AMD EPYC).", "Together these used 11 vCPU-minutes."]}}